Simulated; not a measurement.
{"formula": "NiPtZn2", "space_group": "Fm-3m", "property": "optical response and colour of a metal", "method": {"name": "r²SCAN", "program": "dft", "known_error": "In our tests on 21 metals, its reflectance near 633 nm missed the measured one by 4 percentage points in the median, but by 19 to 28 in copper, TiN and AuAl₂, and in an earlier test by 38 in VN."}, "notes": ["The spectrum is that of independent particles, without local fields or spin–orbit coupling. The free electrons' damping isn't calculated, but taken as 0.1 eV. The transitions between bands are smeared by 0.1 eV, and their lifetimes, which would smooth peaks and dips, are left out.", "A reflectance is a flat surface's at normal incidence, and the colour is that of its mirror reflection in daylight. They and ε are means over polarisations. The film is free-standing and has that mean ε, and the sunlight is AM1.5G. The sphere is far smaller than the wavelength, and a value for a range is a mean over photon energy. The dip is the lowest clear local minimum from 390 to 750 nm, and its place is only rough.", "These are the figures of the magnetic order that is given, and can change much with that order. The plasma energy and colour can be far off if the moments are false.", "The lowest plasmon is taken as the first energy at which ε₁ rises through zero with an ε₂ under 2, or under 5 if that zero is sharp. The strongest peak of energy loss can lie far higher. Over 8 eV ε₁ often grazes zero, so the plasmon can be many eV wide, and another zero could have counted. Its energy hasn't been tested against measurement."], "caution": "The crystal's structure or ground state is in some doubt; see the notes after the results.", "structure": {"cell": {"a": 5.926}, "sites": [["Ni", "4a", 0, 0, 0], ["Pt", "4b", 0.5, 0.5, 0.5], ["Zn", "8c", 0.25, 0.25, 0.25]], "relaxed_in": "r²SCAN", "starting_structure": "a calculated one from the Open Quantum Materials Database"}, "values": {"unscreened_plasma_energy_of_free_electrons_eV": 6.63, "lowest_plasmon_eV": 13.98, "interband_onset_eV": null, "reflectance_percent": {"450 nm": 57, "550 nm": 54, "633 nm": 50, "650 nm": 51}, "permittivity_at_633_nm": {"ε1": -1.5, "ε2": 13}, "dip_in_reflectance": {"wavelength_nm": 610, "reflectance_percent": 48}, "interband_ε2": {"0.5 eV": 40, "0.75 eV": 23, "1 eV": 17, "1.25 eV": 16, "1.5 eV": 16, "2 eV": 13, "3 eV": 9.6, "5 eV": 7.1}, "plasmonic_quality_−ε1/ε2_at_633_nm": 0.11, "colour_CIELAB": {"L*": 78, "a*": -5, "b*": -3, "C*": 6}, "sunlight_absorbed_by_an_opaque_piece_percent": 35, "daylight_through_a_10_nm_film_percent": 25, "absorption_of_a_small_sphere_in_water_um2_per_um3": {"400 to 700 nm": 19, "700 to 1350 nm": 6.2}, "mean_interband_ε2_from_800_to_2500_nm": 21}, "ground_state": {"method": "r²SCAN", "program": "dft", "energy_above_hull_meV_per_atom": 31, "magnetic_order": "ferromagnetic"}, "notes_on_the_results": {"notes": ["The mean ε₁ first rises through zero at 2.03 eV, but with an ε₂ of 14 that is too damped to count as a plasmon. The lowest zero that is sharp, or has little loss, is the plasmon at 13.98 eV.", "Up to 8 eV, the mean ε₂ of the transitions between bands has a local peak of 20 at 2.3 eV. It is already over 1 at 0.3 eV, the lowest energy that is looked at, so no onset is given. A clear window, in which it stays under 1 just above the plasmon, is looked for only where the plasmon lies under 5 eV.", "Between 0.5 and 5 eV, a small sphere of it in water absorbs with its most prominent peak at 1.92 eV, where its cross-section for each volume is 15 μm² per μm³ and ε is −2.4 + 13i. By 5 eV that cross-section has risen further, to 54. The sphere's plasmon needs ε₁ near −3.5 and a small ε₂.", "The remaining notes are on the crystal's structure and ground state.", "The crystal lies 31 meV per atom above another structure of this formula, one from OQMD in space group I4/mmm.", "DFT often gives a metal weak moments that the real one lacks, so this one's may not be real."]}, "run_times": {"this_property": ["r²SCAN single point with independent-particle optics (4 atoms, 16×16×16 k-mesh, 60 bands, k·p interpolation between the k-points, spin-polarised): 57 s on 4 vCPUs (Intel Xeon)."]}}